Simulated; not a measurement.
{"material": "amorphous Hf₆₄Lu₃₆ oxynitride with 50% N", "nominal_atomic_percent": {"Hf": 26.06, "Lu": 14.66, "N": 29.64, "O": 29.64}, "how_its_cells_were_made": "The learned potential PET-MAD-S 1.6 cooled 6 melts of about 100 atoms (starting temperature 4400 to 4500 K) at 98 to 290 K/ps, with its pressure corrected to DFT's, to 45% of their starting temperature, and then to 300 K in a few ps. VASP, in r²SCAN+rVV10 without spin, then relaxed each glass's atoms and volume at 0 K. Springs kept the hot anions from pairing. So fast a quench leaves more disorder than a real glass has, and the composition may really crystallise or unmix.", "cells": 6, "density": {"method": "The volume that VASP's r²SCAN+rVV10 gave after the learned potential's quench.", "known_error": "It was 4% from the measured density (root mean square) in 45 oxide glasses and dense films.", "g_per_cm3": 9.85}, "thermal_conductivity": {"method": "Calculated by the harmonic theory of Allen and Feldman, in r²SCAN+rVV10 without spin, by our plane-wave PAW DFT code. That relaxed each cell's atoms again at its volume, to 0.003 eV/Å, and found its force constants by perturbation theory, at 500 eV and Γ. They were interpolated to 4×4×4 wavevectors, with the long-ranged forces of the Born charges. A mode's diffusivity sums its couplings to the others by the heat flux, and we gave that sum's delta function a Gaussian's standard deviation of 0.97 to 1.1 meV, which is four spacings of the lower half of the modes. The modes have Bose–Einstein statistics, and the structure is frozen at every temperature. Anharmonicity, the long free paths of sound waves, any electrons' heat and a film's interfaces are left out.", "known_error": "It usually reads low, and it failed its check on films. For about 55 bulk oxide glasses at room temperature, it gave a median 0.8 of the measured value, and 0.65 to 1.1 for eight in ten. About a quarter of those were measured as diffusivities, which we multiplied by our own heat capacities. For 19 oxide and nitride films the median was 0.8 too, but that range was 0.5 to 1.6, and it predicted the changes between one laboratory's films no better than assuming none. In–Zn and In–Ga–Zn oxides read 0.45 to 0.75, and no oxide of Hf or Zr could be checked. Other temperatures are nearly unchecked, and the cold values can be much lower still, as Si₃N₄'s was at 100 K.", "numerical_tests": "In tests on three to fourteen oxide cells each, other k-points, a higher cutoff or HSE06 moved the value at 300 K by under 2%. Twice the atoms moved Al₂O₃'s by 2%, and SiO₂'s by −1 ± 8%. VASP's force constants, with our own sum, agreed within 3% in two cells.", "cautions": ["Some of these results are doubtful; see the notes after them."], "at_300_k_w_per_m_k": 0.748, "its_standard_error_over_the_cells": 0.01, "by_cell_at_300_k_w_per_m_k": {"1": 0.734, "2": 0.723, "3": 0.721, "4": 0.769, "5": 0.754, "6": 0.784}, "thermal_diffusivity_at_300_k_mm2_per_s": 0.318, "by_temperature_w_per_m_k": {"100 K": 0.398, "150 K": 0.526, "200 K": 0.624, "250 K": 0.696, "300 K": 0.748, "400 K": 0.812, "500 K": 0.848, "600 K": 0.87}, "notes_on_the_results": {"cautions": ["In cell 5, the Bragg reflections are near or over our limit for a glass, so there may be some crystalline order."]}}, "minimum_thermal_conductivity": {"method": "Cahill and Pohl's formula, for comparison, with the speeds of sound from Voigt's averages of VASP's r²SCAN+rVV10 elastic constants. For those a learned potential proposed how the ions follow a strain.", "known_error": "For about 75 oxides and nitrides, the value at 300 K was a median 1.0 times the measured one, and 0.7 to 1.6 for eight in ten. Such cells' Young's moduli average about a fifth under the measured ones, so the speeds are probably a tenth low.", "longitudinal_and_transverse_speeds_km_per_s": [4.48, 2.38], "at_300_k_w_per_m_k": 0.83, "at_high_temperature_w_per_m_k": 0.9}, "thermodynamics": {"method": "Our harmonic sums over the same r²SCAN+rVV10 modes of our DFT code, at constant volume.", "known_error": "They weren't checked against measurements. They leave out anharmonicity, expansion, the glass transition and the configurational entropy.", "heat_capacity_j_per_g_k": {"100 K": 0.112, "150 K": 0.158, "200 K": 0.193, "250 K": 0.22, "300 K": 0.239, "400 K": 0.264, "500 K": 0.278, "600 K": 0.286}, "vibrational_entropy_at_300_k_j_per_k_and_mole_of_atoms": 22.5, "zero_point_energy_mev_per_atom": 63.4}, "vibrations": {"method": "Our sums over the same harmonic r²SCAN+rVV10 modes and Allen–Feldman diffusivities of our DFT code, with the cells pooled. A participation ratio is 1 where all atoms share a mode's energy equally.", "known_error": "They weren't checked against measurements. In four cells of various glasses, VASP's wavenumbers agreed within about 5 cm⁻¹ (root mean square). So small a cell describes the lowest band poorly, and overstates a localised mode's participation ratio.", "columns": ["per cent of the modes", "their mean diffusivity in mm²/s", "per cent of the conductivity at 300 K", "their mean participation ratio at Γ", "per cent of the infrared intensity at Γ, by the Born charges of every cell"], "by_wavenumber_per_cm": {"0 to 50": [2.6, 0.681, 7.1, 0.18, 0.2], "50 to 100": [11.0, 0.418, 18.4, 0.26, 0.8], "100 to 150": [12.9, 0.357, 18.1, 0.27, 1.5], "150 to 200": [10.2, 0.296, 11.6, 0.29, 2.6], "200 to 250": [6.8, 0.176, 4.4, 0.26, 5.5], "250 to 300": [5.1, 0.219, 3.9, 0.24, 11.4], "300 to 350": [5.6, 0.285, 5.3, 0.24, 14.9], "350 to 400": [6.1, 0.316, 6.0, 0.26, 15.4], "400 to 450": [6.8, 0.31, 6.1, 0.27, 11.3], "450 to 500": [6.7, 0.289, 5.2, 0.25, 10.8], "500 to 550": [6.4, 0.284, 4.4, 0.25, 7.9], "550 to 600": [5.2, 0.298, 3.5, 0.25, 6.3], "600 to 650": [4.2, 0.301, 2.6, 0.24, 4.5], "650 to 700": [3.4, 0.289, 1.8, 0.22, 2.3], "700 to 750": [3.1, 0.218, 1.1, 0.15, 2.2], "750 to 800": [2.2, 0.119, 0.4, 0.1, 1.1], "800 to 850": [1.2, 0.066, 0.1, 0.05, 0.9], "850 to 900": [0.4, 0.035, 0.0, 0.04, 0.5]}}, "dielectric_response": {"method": "Perturbation theory in r²SCAN+rVV10 by our DFT code, on a shifted 2×2×2 mesh, with the ions' part from the harmonic modes at Γ. One soft mode can dominate that part in a cell, so these are medians over every cell.", "known_error": "These weren't themselves checked against measurements. In 356 oxide cells both constants were a median 2% above those of a method in VASP, whose static constant erred by about 25% against measured oxides. That one was 1.6 to 1.8 times too high for five of nine films with much La or Zr, and only 0.4 to 0.6 of the four highest measured constants, those of Nb₂O₅, SrTa₂O₆, LaLuO₃ and a bismuth borate.", "electronic_dielectric_constant": 5.74, "static_dielectric_constant": 23.8, "mean_born_charges_e": {"Hf": 4.6, "Lu": 3.76, "N": -3.24, "O": -2.68}}, "notes_on_the_results": {"remarks": ["1 of the 6 melts showed Bragg peaks at first, and ended amorphous only when cooled again, faster."]}, "run_times": ["r²SCAN+rVV10 relaxation, perturbation theory with a field and Allen–Feldman sums in our DFT code, 6 runs (96 to 103 atoms): 932 to 1,240 s each on 16 vCPUs (AMD EPYC)."]}